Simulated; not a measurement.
{"material": "amorphous SiO₂/largely crystalline HfO₂ with an oxide layer of 75% U and 25% Be", "family": "dipole layers between amorphous silica and largely crystalline hafnia", "design": {"dopant": "Be", "codopant": "U", "share": 75}, "added_cations_1e14_per_cm2": {"Be": 1.81, "U": 5.44}, "method": "Learned potentials made this structure. NEP89 quenched the two films, and PET-MAD relaxed them, and then, with every mass set to 25 u, melted the middle of the stack at 5000 K, held it at 3200 K for 4.5 ps, cooled it to 1400 K in 9 ps and then to 100 K, and relaxed it. r²SCAN at 500 eV (PAW, Γ point, dipole correction) then relaxed it for up to 12 steps, towards 0.12 eV/Å. Atoms tagged 0 stayed where the potentials put them, and those tagged 2 moved as one body. The undoped stacks' and crystalline oxides' values were calculated beforehand in the DFT code, with the same PAW files. A threshold shift is the vacuum step of a blank, which is the same stack with a layer of HfO₂, less this stack's.", "check_against_measurements": "This method missed its check: for six elements, differences between mean shifts were 0.32 V off, where 0.25 was allowed and predicting no change gives 0.44. That supports a large change's direction, and not its size. The other quantities are unchecked. No measured shift was compared for Be. No measured shift was compared for U.", "limits": "There is no silicon channel, gate metal or fixed charge, and the layer was put at the interface by hand. The potentials have no explicit long-range electrostatics. PET-MAD's energies favour large dipoles more than r²SCAN's do, so it probably exaggerates differences between layers. The slab's free faces can set its gap. The melt's height is fixed by an assumed volume for each oxide, which the added thickness mostly repeats.", "note": "This is one small glass. Its step scatters from glass to glass by 0.6 to 1.2 V, depending on the layer, so only the mean of many is a prediction. A state's shares are as the DFT code divides it among the atoms, and another division would give other shares.", "zero_of_the_shifts": "The blank only adds HfO₂ to HfO₂, which should shift nothing, yet its vacuum step lies 0.26 ± 0.05 V from that of the stack with no layer, for an unknown cause. So the zero of these shifts is unsure by about that much, and those from the blank were mostly more negative than the measured ones. This layer's mean shift is negative from the blank and positive from the stack with no layer, so the calculation doesn't show which way it moves a threshold.", "threshold_shift_of_all_cells_V": {"mean": -0.044, "standard_error": 0.062, "cells": 123, "mean_from_the_stack_with_no_layer": 0.228}, "r2SCAN": {"vacuum_step_hafnia_less_silica_eV": -2.083, "slab_gap_eV": 0.814, "highest_filled_state_shares": {"O": 0.69, "Si": 0.02, "Hf": 0.0, "U": 0.29, "Be": 0.0}, "lowest_empty_state_shares": {"O": 0.08, "Si": 0.0, "Hf": 0.0, "U": 0.91, "Be": 0.0}, "threshold_shift_V": 0.261, "largest_force_left_eV_per_angstrom": 0.082, "dopants": {"Be": {"effective_coordination_number": 2.93, "oxygen_bond_angstrom": 1.527, "share_of_its_oxygens_on_Si": 0.67, "share_of_its_oxygens_on_Hf": 0.17}, "U": {"effective_coordination_number": 4.22, "oxygen_bond_angstrom": 1.989, "share_of_its_oxygens_on_Si": 0.27, "share_of_its_oxygens_on_Hf": 0.5}}, "Si_O_Si_bridges": 40, "oxygens_on_one_Si": 16, "O_O_bonds": 0}, "structure_from_the_learned_potentials": {"cell_angstrom": [10.5, 10.5, 30.0], "elements": "O O Si O O O O O O Si Si Si Si O O Si O Si O O O Si Si O O Si O O Si O O O O Si O Si Si O O Si O O O O O O O O Si O O O Si O O O O Si Si Si Si O Si Si O O O O O Si O O Hf O O Hf O Hf Hf O O O Hf Hf O O Hf O Hf O Hf O O O Hf O Hf O O O O O Hf O O O O O O O O O O O O O O O O Hf O O Hf Hf O O O Hf O O Hf Hf O O O Hf O O Hf Hf O Hf Hf Hf O O O U U O O O O O O U O O Be U O O Be O U O O O U O O O", "tags": "1100100101001000111011101110101010011110011010010110010101100001001110102121212121212111222222121111122122221112111121111112112222112222122121221111111111111111111111111111", "positions_angstrom": [[0.319, 5.24, 12.898], [4.504, 8.995, 9.931], [0.344, 5.976, 6.282], [9.718, 9.804, 5.471], [4.302, 2.877, 15.499], [4.152, 6.838, 7.969], [7.251, 0.693, 5.355], [8.619, 6.921, 11.072], [0.529, 8.757, 7.59], [7.395, 10.457, 11.375], [0.458, 9.596, 8.962], [3.5, 6.407, 6.542], [4.598, 10.413, 10.809], [6.832, 5.11, 6.832], [0.654, 3.058, 8.014], [5.507, 4.121, 6.701], [7.182, 10.344, 9.774], [9.371, 8.303, 11.307], [7.816, 5.431, 9.215], [6.113, 8.684, 7.975], [3.014, 2.034, 8.188], [4.258, 2.602, 9.136], [7.744, 5.614, 10.809], [4.323, 5.068, 6.085], [0.468, 0.374, 12.146], [1.741, 0.308, 11.167], [2.95, 7.756, 13.556], [5.189, 3.599, 8.209], [1.508, 1.933, 8.755], [5.562, 2.706, 5.829], [8.446, 4.47, 11.707], [8.28, 10.356, 7.558], [5.843, 10.407, 11.866], [6.818, 10.139, 8.242], [4.544, 0.043, 5.439], [9.027, 9.46, 17.496], [5.004, 9.099, 16.066], [5.288, 6.392, 13.633], [9.752, 8.976, 9.856], [5.759, 1.071, 5.992], [3.595, 9.379, 7.589], [6.162, 5.722, 11.18], [4.798, 1.237, 9.87], [9.48, 6.137, 7.212], [2.198, 3.271, 17.168], [8.721, 3.647, 7.562], [3.735, 7.748, 5.58], [1.664, 9.594, 10.076], [0.486, 8.895, 5.955], [1.639, 1.831, 10.413], [0.134, 8.036, 12.311], [1.92, 6.02, 6.76], [4.563, 8.34, 8.393], [10.192, 2.815, 12.649], [1.916, 9.595, 5.511], [5.284, 8.765, 14.563], [0.292, 7.362, 5.386], [5.079, 5.402, 12.344], [9.68, 1.251, 12.71], [8.717, 0.44, 6.087], [3.476, 9.358, 5.961], [0.119, 4.393, 5.804], [10.071, 3.192, 6.798], [9.48, 4.272, 12.956], [9.642, 1.796, 6.085], [0.574, 0.648, 8.586], [4.038, 5.506, 16.018], [3.248, 0.135, 11.717], [6.204, 8.761, 17.143], [8.234, 5.179, 7.699], [8.232, 9.221, 11.986], [5.866, 0.78, 7.588], [6.607, 6.011, 23.118], [4.838, 1.937, 18.266], [4.859, 7.125, 22.827], [2.367, 5.302, 17.381], [6.606, 4.638, 24.59], [6.478, 0.395, 17.807], [1.36, 3.348, 24.218], [0.736, 8.531, 15.286], [3.109, 4.638, 24.589], [5.285, 10.239, 19.36], [8.359, 8.598, 24.214], [4.782, 4.886, 20.271], [1.361, 9.853, 22.632], [9.514, 3.528, 20.443], [8.398, 5.341, 20.397], [3.174, 0.636, 21.028], [3.107, 6.011, 23.116], [3.108, 9.888, 24.59], [10.108, 0.765, 23.114], [10.108, 4.641, 24.591], [3.109, 2.198, 24.645], [6.609, 7.447, 24.643], [1.451, 10.474, 20.03], [1.36, 4.602, 22.634], [8.733, 9.008, 20.643], [2.202, 0.405, 15.792], [8.248, 0.019, 16.523], [5.439, 7.194, 19.185], [6.112, 3.316, 20.339], [8.357, 4.603, 22.635], [8.359, 3.347, 24.218], [6.666, 8.615, 21.107], [10.109, 2.199, 24.642], [3.108, 7.447, 24.641], [4.859, 1.876, 22.828], [10.109, 7.45, 24.642], [7.782, 5.068, 18.533], [6.66, 0.95, 21.08], [0.236, 8.662, 20.374], [8.357, 9.852, 22.63], [10.262, 6.038, 21.043], [9.706, 0.527, 20.874], [2.868, 8.608, 20.268], [1.649, 5.979, 15.405], [8.358, 7.127, 22.827], [5.49, 4.02, 13.165], [6.541, 5.806, 21.081], [7.185, 7.007, 17.87], [3.183, 6.144, 21.017], [2.648, 3.021, 13.004], [1.745, 9.06, 16.91], [6.608, 0.762, 23.118], [1.397, 5.012, 19.263], [4.002, 5.053, 18.492], [10.108, 9.891, 24.584], [1.36, 8.598, 24.214], [4.858, 9.849, 22.633], [1.36, 1.879, 22.827], [8.282, 1.954, 20.322], [1.431, 6.968, 20.104], [4.859, 4.6, 22.632], [6.609, 2.197, 24.644], [6.609, 9.888, 24.589], [4.859, 8.595, 24.216], [3.402, 3.312, 20.614], [8.358, 1.878, 22.826], [3.108, 0.762, 23.118], [1.323, 3.593, 20.589], [1.358, 7.127, 22.826], [4.831, 1.729, 20.293], [10.108, 6.013, 23.118], [4.859, 3.346, 24.216], [10.19, 4.899, 16.986], [9.587, 2.286, 16.253], [1.122, 1.894, 19.748], [1.138, 7.086, 13.906], [5.458, 4.584, 15.169], [9.279, 0.745, 14.137], [0.046, 9.832, 17.866], [2.485, 0.024, 18.309], [8.743, 4.424, 14.359], [3.702, 3.532, 10.299], [8.777, 7.926, 17.102], [8.648, 3.997, 16.566], [6.963, 3.161, 16.077], [1.676, 7.261, 18.109], [4.494, 7.706, 13.876], [4.85, 8.532, 20.568], [7.7, 1.865, 18.498], [8.371, 7.262, 19.673], [9.064, 1.006, 15.578], [5.034, 0.257, 16.326], [3.282, 1.622, 16.822], [3.609, 8.496, 16.585], [6.889, 5.794, 16.239], [3.522, 5.531, 11.965], [2.052, 3.96, 11.615], [1.195, 4.754, 10.266], [8.362, 1.216, 11.714], [8.097, 9.769, 18.891]]}, "structure_after_r2SCAN": {"cell_angstrom": [10.5, 10.5, 30.0], "elements": "O O Si O O O O O O Si Si Si Si O O Si O Si O O O Si Si O O Si O O Si O O O O Si O Si Si O O Si O O O O O O O O Si O O O Si O O O O Si Si Si Si O Si Si O O O O O Si O O Hf O O Hf O Hf Hf O O O Hf Hf O O Hf O Hf O Hf O O O Hf O Hf O O O O O Hf O O O O O O O O O O O O O O O O Hf O O Hf Hf O O O Hf O O Hf Hf O O O Hf O O Hf Hf O Hf Hf Hf O O O U U O O O O O O U O O Be U O O Be O U O O O U O O O", "tags": "1100100101001000111011101110101010011110011010010110010101100001001110102121212121212111222222121111122122221112111121111112112222112222122121221111111111111111111111111111", "positions_angstrom": [[0.278, 5.413, 12.853], [4.494, 9.007, 9.938], [0.344, 5.976, 6.282], [9.718, 9.804, 5.471], [4.121, 3.318, 15.495], [4.152, 6.838, 7.969], [7.251, 0.693, 5.355], [8.594, 7.004, 11.052], [0.529, 8.757, 7.59], [7.367, 10.536, 11.37], [0.458, 9.596, 8.962], [3.5, 6.407, 6.542], [4.574, 10.44, 10.8], [6.832, 5.11, 6.832], [0.654, 3.058, 8.014], [5.507, 4.121, 6.701], [7.171, 10.377, 9.776], [9.319, 8.396, 11.269], [7.819, 5.443, 9.216], [6.113, 8.684, 7.975], [3.015, 2.052, 8.189], [4.252, 2.627, 9.141], [7.704, 5.711, 10.786], [4.323, 5.068, 6.085], [0.447, 0.5, 12.149], [1.722, 0.363, 11.168], [2.92, 7.994, 13.511], [5.189, 3.599, 8.209], [1.508, 1.936, 8.74], [5.562, 2.706, 5.829], [8.363, 4.592, 11.743], [8.28, 10.356, 7.558], [5.82, 10.461, 11.863], [6.818, 10.139, 8.242], [4.544, 0.043, 5.439], [8.878, 9.872, 17.382], [4.894, 9.499, 15.985], [5.239, 6.682, 13.537], [9.704, 9.036, 9.824], [5.759, 1.071, 5.992], [3.595, 9.379, 7.589], [6.122, 5.891, 11.124], [4.779, 1.252, 9.861], [9.48, 6.137, 7.212], [2.083, 3.66, 17.182], [8.721, 3.647, 7.562], [3.735, 7.748, 5.58], [1.625, 9.609, 10.118], [0.486, 8.895, 5.955], [1.639, 1.867, 10.397], [0.105, 8.183, 12.263], [1.92, 6.02, 6.76], [4.563, 8.34, 8.393], [10.15, 2.974, 12.616], [1.916, 9.595, 5.511], [5.193, 9.083, 14.508], [0.292, 7.362, 5.386], [5.021, 5.636, 12.279], [9.665, 1.396, 12.685], [8.717, 0.44, 6.087], [3.476, 9.358, 5.961], [0.119, 4.393, 5.804], [10.071, 3.192, 6.798], [9.453, 4.433, 12.938], [9.642, 1.796, 6.085], [0.574, 0.648, 8.586], [4.012, 5.952, 15.994], [3.226, 0.167, 11.717], [6.089, 9.188, 17.073], [8.234, 5.179, 7.699], [8.208, 9.305, 11.994], [5.866, 0.78, 7.588], [6.487, 6.511, 23.039], [4.689, 2.338, 18.187], [4.738, 7.624, 22.748], [2.286, 5.678, 17.326], [6.486, 5.138, 24.511], [6.359, 0.837, 17.712], [1.24, 3.847, 24.139], [0.682, 8.708, 15.157], [2.989, 5.138, 24.51], [5.181, 10.66, 19.293], [8.238, 9.097, 24.135], [4.67, 5.335, 20.231], [1.241, 10.352, 22.552], [9.405, 4.006, 20.38], [8.289, 5.834, 20.329], [3.066, 1.097, 20.949], [2.987, 6.511, 23.036], [2.987, 10.388, 24.511], [9.988, 1.264, 23.035], [9.988, 5.14, 24.512], [2.988, 2.697, 24.566], [6.488, 7.947, 24.564], [1.352, 10.936, 19.962], [1.239, 5.102, 22.555], [8.613, 9.488, 20.559], [2.106, 0.773, 15.676], [8.078, 0.435, 16.43], [5.312, 7.702, 19.115], [6.003, 3.767, 20.263], [8.236, 5.102, 22.556], [8.238, 3.847, 24.139], [6.529, 9.084, 21.041], [9.988, 2.699, 24.563], [2.987, 7.946, 24.562], [4.738, 2.376, 22.748], [9.988, 7.95, 24.563], [7.692, 5.5, 18.476], [6.543, 1.406, 21.0], [0.109, 9.149, 20.251], [8.236, 10.352, 22.551], [10.148, 6.545, 20.96], [9.561, 1.009, 20.783], [2.732, 9.094, 20.155], [1.599, 6.17, 15.333], [8.237, 7.626, 22.747], [5.47, 4.3, 13.18], [6.419, 6.298, 21.001], [7.059, 7.431, 17.782], [3.098, 6.67, 20.935], [2.609, 3.164, 12.982], [1.607, 9.422, 16.773], [6.488, 1.261, 23.038], [1.318, 5.464, 19.22], [3.922, 5.492, 18.443], [9.987, 10.39, 24.505], [1.239, 9.097, 24.135], [4.738, 10.349, 22.554], [1.239, 2.378, 22.748], [8.14, 2.449, 20.252], [1.322, 7.438, 20.001], [4.739, 5.1, 22.553], [6.489, 2.697, 24.564], [6.488, 10.388, 24.51], [4.738, 9.095, 24.137], [3.291, 3.776, 20.571], [8.238, 2.378, 22.747], [2.988, 1.261, 23.039], [1.191, 4.043, 20.538], [1.238, 7.627, 22.746], [4.711, 2.186, 20.221], [9.987, 6.512, 23.039], [4.739, 3.846, 24.137], [10.102, 5.242, 16.99], [9.496, 2.637, 16.249], [1.018, 2.35, 19.696], [1.13, 7.25, 13.798], [5.378, 4.94, 15.13], [9.303, 0.967, 14.152], [-0.092, 10.24, 17.652], [2.32, 0.471, 18.199], [8.768, 4.668, 14.371], [3.722, 3.566, 10.312], [8.634, 8.334, 17.004], [8.558, 4.345, 16.548], [6.822, 3.53, 15.995], [1.559, 7.679, 18.008], [4.456, 8.0, 13.803], [4.718, 8.991, 20.514], [7.585, 2.312, 18.422], [8.232, 7.737, 19.59], [8.986, 1.374, 15.53], [4.919, 0.666, 16.219], [3.129, 1.997, 16.745], [3.498, 8.926, 16.528], [6.819, 6.154, 16.173], [3.462, 5.703, 11.936], [2.019, 4.046, 11.552], [1.187, 4.825, 10.183], [8.333, 1.302, 11.714], [7.993, 10.208, 18.792]]}, "run_times": ["melt and quench of 2 cells with the learned potential PET-MAD, 64 runs (172 atoms): 2,895 to 4,950 s each on 4 vCPUs (AMD EPYC, Intel Xeon).", "r²SCAN relaxation, 128 runs (172 atoms): 465 to 4,455 s each on 16 vCPUs (AMD EPYC, Intel Xeon).", "HSE06 single point, 4 runs (172 atoms): 569 to 924 s each on 16 vCPUs (AMD EPYC)."]}